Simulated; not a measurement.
{"material": "amorphous CaSiO₃ on GaN", "family": "amorphous insulators on GaN and silicon carbide", "design": {"channel": "GaN", "host": "Si", "guest": "Ca", "share": 0.5, "nitrogen": 0}, "what": "one cell of amorphous CaSiO₃", "formula": "Ca23O69Si23", "method": "Quenched from the melt with the learned potential PET-MAD, which also gave the vibrations, and relaxed with its cell in r²SCAN (our DFT code). The gap with vibrations is from one snapshot, so its difference from the gap at rest is noisy. A gap is at Γ. It passes over one filled level for every 20 anions, and up to as many empty ones that are spread over fewer than ten atoms. The optical permittivity is from r²SCAN in VASP.", "check_against_measurements": {"summary": "Barriers for holes were compared with 18 photoemission values from three groups, mostly of simple oxides on GaN. A change of insulator within one group's values was 0.63 eV off, against 1.03 eV for predicting no change, but among the metal oxides alone it was hardly better than predicting no change. Barriers for electrons failed the same check (1.6 eV off, no better than no change), and oxynitrides, the interface's own dipole and the other properties are unchecked.", "properties": {"barrier for holes": {"bar": "missed, with an error in a change of 0.63 eV, where 0.5 was allowed and predicting no change gives 1.03", "least_change_taken_as_resolved": "0.65 eV"}}, "failed": {"barrier for electrons": "an error in a change of 1.63 eV, against a bar of 0.50 and 1.60 for predicting no change"}}, "known_limit": "Against 12 measured cases on GaN and SiC, ten of this method's conduction edges were within about 0.8 eV, as often high as low. MgO's was about 3 eV too low, and that of an oxide of Al and Ti 1.5 eV too high. So a change in the barrier for electrons between insulators was no better than predicting none.", "caveats": ["By our own rule, a cell is partly crystallised if its cations' strongest Bragg peak is over half a perfect crystal's. Glassy ones have 0.15 to 0.4 of it, and some lie between.", "The hybrid's gaps of these glasses can miss those of real films by about 2 eV either way. Silica's is 9.9 eV against a measured 8.9 (Afanas'ev and Stesmans, 2000), and MgO's barriers on GaN are 2.3 eV for holes and 0.1 for electrons, against a measured 1.2 and 2.8 (Supardan and colleagues, 2019)."], "quench_ps": 13.8, "partly_crystallised": false, "density_g_cm3": 2.659, "optical_permittivity_zz": 2.583, "gap_ev": {"r2scan": 4.335, "hse06": 5.33, "dielectric_dependent_pbe0": 7.354, "dielectric_dependent_pbe0_with_vibrations": 7.326}, "cations": {"Ca": {"anions_around": 5.739, "median_bond_angstrom": 2.375}, "Si": {"anions_around": 4.0, "median_bond_angstrom": 1.632}}, "largest_force_left_ev_angstrom": 0.046, "structure_from_learned_potential": {"lattice_angstrom": [[11.923, 0.0, 0.0], [0.0, 11.923, 0.0], [0.0, 0.0, 11.923]], "sites_fractional": [["O", 0.9834, 0.6444, 0.4617], ["Ca", 0.1427, 0.9197, 0.5276], ["O", 0.6419, 0.522, 0.0321], ["O", 0.9704, 0.5112, 0.26], ["Ca", 0.1854, 0.2173, 0.2256], ["O", 0.6164, 0.2699, 0.0625], ["Si", 0.9391, 0.0584, 0.4205], ["Si", 0.9787, 0.0883, 0.9612], ["Si", 0.8919, 0.5404, 0.8006], ["O", 0.4493, 0.0781, 0.3734], ["O", 0.4756, 0.0889, 0.6371], ["Ca", 0.6493, 0.7818, 0.0329], ["O", 0.1927, 0.5518, 0.9988], ["Si", 0.5893, 0.1413, 0.0829], ["O", 0.6631, 0.9893, 0.4584], ["Si", 0.1879, 0.4151, 0.0322], ["Ca", 0.3, 0.4226, 0.6454], ["Si", 0.5309, 0.1791, 0.3253], ["O", 0.0637, 0.0267, 0.8781], ["Si", 0.4007, 0.9862, 0.0825], ["O", 0.6278, 0.2052, 0.4164], ["O", 0.8118, 0.6791, 0.001], ["O", 0.9933, 0.1225, 0.3073], ["O", 0.9176, 0.1883, 0.8968], ["O", 0.7643, 0.8914, 0.1482], ["Si", 0.9505, 0.4267, 0.1589], ["O", 0.4921, 0.8981, 0.133], ["O", 0.7756, 0.7206, 0.3864], ["Si", 0.7879, 0.0039, 0.0837], ["O", 0.2362, 0.6809, 0.596], ["O", 0.3249, 0.1241, 0.8027], ["Si", 0.6584, 0.6764, 0.3307], ["O", 0.0897, 0.7388, 0.9424], ["O", 0.3759, 0.573, 0.7348], ["O", 0.0296, 0.07, 0.5195], ["O", 0.1624, 0.6101, 0.7825], ["O", 0.3343, 0.8979, 0.3642], ["Ca", 0.8403, 0.53, 0.4183], ["Si", 0.3294, 0.0297, 0.3249], ["O", 0.6446, 0.6969, 0.1973], ["O", 0.3497, 0.5143, 0.4882], ["Ca", 0.7835, 0.8476, 0.5332], ["Ca", 0.4548, 0.7107, 0.2112], ["O", 0.0511, 0.8674, 0.6847], ["Ca", 0.3488, 0.4278, 0.3022], ["Ca", 0.0313, 0.3228, 0.8495], ["Si", 0.6819, 0.9045, 0.7555], ["O", 0.3107, 0.2407, 0.6118], ["O", 0.6571, 0.5404, 0.3516], ["O", 0.8372, 0.4646, 0.0896], ["O", 0.9386, 0.3888, 0.4941], ["Ca", 0.0946, 0.491, 0.4151], ["O", 0.9132, 0.436, 0.7151], ["O", 0.2735, 0.7704, 0.1855], ["Si", 0.9364, 0.1677, 0.1924], ["Ca", 0.6193, 0.414, 0.2092], ["O", 0.0238, 0.1365, 0.0888], ["O", 0.6855, 0.1504, 0.6221], ["O", 0.9976, 0.5287, 0.8912], ["O", 0.3167, 0.7767, 0.7953], ["Ca", 0.6428, 0.3556, 0.8988], ["Ca", 0.3845, 0.2567, 0.9191], ["O", 0.1269, 0.8246, 0.3558], ["Ca", 0.4931, 0.8965, 0.5153], ["Ca", 0.6321, 0.9191, 0.2756], ["O", 0.7843, 0.4971, 0.8761], ["O", 0.3257, 0.0423, 0.1883], ["O", 0.2699, 0.0166, 0.6212], ["O", 0.0234, 0.2561, 0.6665], ["Si", 0.345, 0.6477, 0.5081], ["O", 0.8308, 0.1331, 0.4591], ["Si", 0.2788, 0.6648, 0.7308], ["O", 0.6226, 0.8479, 0.6447], ["Si", 0.497, 0.5353, 0.0275], ["Ca", 0.9518, 0.7628, 0.3195], ["O", 0.675, 0.0524, 0.0246], ["Si", 0.7741, 0.5541, 0.0064], ["O", 0.4783, 0.2941, 0.2858], ["O", 0.591, 0.1126, 0.2189], ["O", 0.4407, 0.7214, 0.5651], ["Ca", 0.0424, 0.6812, 0.6287], ["O", 0.8882, 0.9866, 0.9927], ["Ca", 0.5117, 0.7175, 0.7498], ["Ca", 0.228, 0.9555, 0.8136], ["O", 0.3201, 0.9383, 0.988], ["Ca", 0.96, 0.0647, 0.7024], ["O", 0.3056, 0.6866, 0.3796], ["Ca", 0.937, 0.8266, 0.8491], ["O", 0.9051, 0.9298, 0.4029], ["O", 0.0538, 0.3997, 0.0723], ["O", 0.2246, 0.0948, 0.3708], ["O", 0.2046, 0.3438, 0.9182], ["Si", 0.3425, 0.1219, 0.6686], ["O", 0.1916, 0.3398, 0.3608], ["O", 0.814, 0.9263, 0.7244], ["Si", 0.9953, 0.3789, 0.6147], ["O", 0.8909, 0.6605, 0.7456], ["O", 0.918, 0.3005, 0.2052], ["O", 0.2657, 0.3686, 0.13], ["O", 0.469, 0.6653, 0.998], ["Si", 0.7001, 0.1159, 0.4906], ["O", 0.8209, 0.1046, 0.1708], ["O", 0.5606, 0.7653, 0.374], ["Ca", 0.2869, 0.7544, 0.9991], ["O", 0.4636, 0.1057, 0.0373], ["O", 0.5548, 0.2369, 0.7902], ["Ca", 0.1587, 0.2147, 0.5026], ["O", 0.1133, 0.4481, 0.6081], ["O", 0.6552, 0.8138, 0.8516], ["O", 0.4636, 0.5168, 0.1599], ["Si", 0.5829, 0.1301, 0.7137], ["O", 0.6222, 0.0237, 0.788], ["Si", 0.1063, 0.6118, 0.9085], ["Si", 0.2489, 0.7954, 0.314], ["O", 0.4695, 0.4352, 0.9415]]}, "structure_after_r2scan": {"lattice_angstrom": [[12.023, 0.193, 0.033], [0.193, 11.553, -0.294], [0.033, -0.294, 12.02]], "sites_fractional": [["O", 0.9547, 0.6731, 0.4939], ["Ca", 0.169, 0.9229, 0.5194], ["O", 0.6408, 0.5064, 0.0328], ["O", 0.9696, 0.5354, 0.2742], ["Ca", 0.1866, 0.2191, 0.2164], ["O", 0.6099, 0.2704, 0.0765], ["Si", 0.9319, 0.0527, 0.4069], ["Si", 0.9654, 0.1228, 0.9625], ["Si", 0.8947, 0.5295, 0.809], ["O", 0.4433, 0.0745, 0.3753], ["O", 0.4923, 0.1095, 0.6314], ["Ca", 0.6314, 0.7913, 0.0301], ["O", 0.1917, 0.5564, 0.997], ["Si", 0.5808, 0.1397, 0.0912], ["O", 0.6716, 0.9847, 0.4739], ["Si", 0.1873, 0.4186, 0.036], ["Ca", 0.3026, 0.4061, 0.6381], ["Si", 0.5259, 0.1738, 0.331], ["O", 0.0577, 0.0948, 0.8682], ["Si", 0.3909, 0.9915, 0.078], ["O", 0.6197, 0.2001, 0.4239], ["O", 0.7973, 0.6791, 0.0077], ["O", 0.9889, 0.1235, 0.3038], ["O", 0.8883, 0.2313, 0.9282], ["O", 0.7746, 0.8947, 0.1231], ["Si", 0.9524, 0.4425, 0.1719], ["O", 0.4792, 0.8947, 0.1165], ["O", 0.776, 0.7253, 0.365], ["Si", 0.7881, 0.0162, 0.073], ["O", 0.2304, 0.6801, 0.5962], ["O", 0.3288, 0.1292, 0.7856], ["Si", 0.6577, 0.6757, 0.3217], ["O", 0.062, 0.7381, 0.9496], ["O", 0.3713, 0.5661, 0.7263], ["O", 0.0221, 0.0468, 0.5037], ["O", 0.1595, 0.619, 0.7855], ["O", 0.3317, 0.8879, 0.3496], ["Ca", 0.8363, 0.5345, 0.4274], ["Si", 0.327, 0.026, 0.3231], ["O", 0.6446, 0.6957, 0.1903], ["O", 0.3413, 0.503, 0.4883], ["Ca", 0.7969, 0.8279, 0.529], ["Ca", 0.4574, 0.7265, 0.212], ["O", 0.0876, 0.8991, 0.6842], ["Ca", 0.3417, 0.4365, 0.2966], ["Ca", 0.049, 0.2993, 0.8339], ["Si", 0.6943, 0.8919, 0.7466], ["O", 0.2977, 0.2192, 0.5898], ["O", 0.6595, 0.5408, 0.3531], ["O", 0.8397, 0.475, 0.1023], ["O", 0.9442, 0.3917, 0.4912], ["Ca", 0.0958, 0.5017, 0.4338], ["O", 0.9068, 0.4278, 0.7123], ["O", 0.2674, 0.7508, 0.1811], ["Si", 0.9324, 0.1803, 0.1969], ["Ca", 0.6107, 0.4123, 0.2151], ["O", 0.0185, 0.1515, 0.0909], ["O", 0.6987, 0.1629, 0.6269], ["O", 0.0069, 0.5118, 0.887], ["O", 0.3173, 0.7774, 0.7967], ["Ca", 0.703, 0.3074, 0.9191], ["Ca", 0.3947, 0.2608, 0.9172], ["O", 0.1257, 0.8098, 0.3592], ["Ca", 0.4974, 0.8954, 0.5179], ["Ca", 0.6958, 0.9099, 0.2929], ["O", 0.7923, 0.4865, 0.8864], ["O", 0.3222, 0.0496, 0.1898], ["O", 0.3206, 0.985, 0.6068], ["O", 0.0135, 0.2403, 0.652], ["Si", 0.3399, 0.6412, 0.508], ["O", 0.8278, 0.1383, 0.4512], ["Si", 0.2746, 0.6639, 0.7295], ["O", 0.6323, 0.8222, 0.6437], ["Si", 0.4975, 0.5328, 0.0299], ["Ca", 0.9581, 0.7456, 0.3163], ["O", 0.6713, 0.0581, 0.0186], ["Si", 0.7676, 0.5492, 0.0141], ["O", 0.4731, 0.2924, 0.2924], ["O", 0.5886, 0.1023, 0.2223], ["O", 0.4374, 0.7149, 0.561], ["Ca", 0.0331, 0.7172, 0.6557], ["O", 0.888, 0.0078, 0.9787], ["Ca", 0.5086, 0.7068, 0.7396], ["Ca", 0.225, 0.9666, 0.8089], ["O", 0.3043, 0.9487, 0.9868], ["Ca", 0.9645, 0.0463, 0.6901], ["O", 0.305, 0.6744, 0.3779], ["Ca", 0.8817, 0.8031, 0.9025], ["O", 0.8836, 0.9293, 0.368], ["O", 0.0587, 0.4141, 0.0907], ["O", 0.2173, 0.0869, 0.3715], ["O", 0.202, 0.3371, 0.9243], ["Si", 0.3552, 0.1133, 0.6536], ["O", 0.1828, 0.3476, 0.355], ["O", 0.8253, 0.9074, 0.7121], ["Si", 0.9909, 0.3714, 0.6132], ["O", 0.8913, 0.6563, 0.7661], ["O", 0.9184, 0.3177, 0.222], ["O", 0.2678, 0.3715, 0.1297], ["O", 0.4755, 0.6681, 0.9997], ["Si", 0.7026, 0.1186, 0.496], ["O", 0.8174, 0.1194, 0.1662], ["O", 0.5648, 0.7724, 0.3713], ["Ca", 0.293, 0.7524, 0.9959], ["O", 0.458, 0.1089, 0.0401], ["O", 0.5729, 0.2377, 0.8066], ["Ca", 0.1404, 0.2194, 0.4874], ["O", 0.1134, 0.4297, 0.6144], ["O", 0.6807, 0.8162, 0.8543], ["O", 0.4648, 0.5245, 0.1629], ["Si", 0.5964, 0.1364, 0.7142], ["O", 0.633, 0.0182, 0.7729], ["Si", 0.1008, 0.6109, 0.9097], ["Si", 0.2455, 0.781, 0.3092], ["O", 0.4538, 0.4368, 0.9453]]}, "run_times": ["r²SCAN and HSE06 on the channel's crystal in our DFT code (4 atoms): 11 s on 16 vCPUs (Intel Xeon).", "melt, quench and vibrations of the glass with PET-MAD, 6 runs (115 atoms): 2,171 to 2,565 s each on 4 vCPUs (AMD EPYC).", "r²SCAN relaxation of the glass in our DFT code, 6 runs (115 atoms): 167 to 772 s each on 16 vCPUs (AMD EPYC, Intel Xeon).", "levels of the glass in our DFT code, once with HSE06 and twice with dielectric-dependent PBE0, 6 runs (115 atoms): 275 to 864 s each on 16 vCPUs (AMD EPYC, Intel Xeon).", "melt and quench of the insulator on the channel with PET-MAD, 10 runs (297 atoms): 1,211 to 1,948 s each on 16 vCPUs (AMD EPYC).", "r²SCAN relaxation of the stack in our DFT code, 10 runs (387 atoms): 378 to 1,116 s each on 16 vCPUs (AMD EPYC, Intel Xeon)."]}